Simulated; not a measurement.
{"formula": "MgGa2O4", "space_group": "P4_122", "property": "point defect", "of": {"defect": "Cl on O's site", "site": ["O", "8d", 0.0106, 0.2579, 0.751]}, "method": {"name": "HSE06 supercell at one k-point, with the atoms held where r²SCAN left them after a search in PBEsol, and corrected for its size", "program": "VASP 6.6.1, with our DFT code for the band gap and the permittivities, and pydefect 0.10.1 for the correction"}, "notes": ["Charges from +1 to −1 were calculated, in a supercell of 112 atoms whose images lie 11.7 Å apart. There, at one mean-value k-point, away from Γ, VASP relaxed eleven defect structures with PBEsol, and then, with r²SCAN, the best at each charge that the defect held. A relaxation stops, often at its first step in the second functional, once it is predicted to gain under 4 meV more in the first or 8 meV in the second, and that gain is counted. One that runs out of steps may have up to 50 meV left. The size correction (after Kumagai and Oba) uses a static permittivity of 9.5 to 9.6 by axis. Of two sites it is on the one that is lowest at a charge of +1, by 0.25 eV in PBEsol. Its other charges were started only there, and on another site its levels may differ.", "Only the nearest neighbours are listed, so longer bonds may be left out.", "The remaining notes are on the crystal's structure and ground state.", "The gap in r²SCAN is typically 20 to 30% too narrow, by our tests."], "caution": "Some of these results are doubtful; see the notes after them.", "structure": {"cell": {"a": 5.849, "c": 8.264}, "sites": [["Mg", "4a", 0, 0.2448, 0], ["Ga", "4b", 0.5, 0.2427, 0], ["Ga", "4c", 0.2533, 0.2533, 0.375], ["O", "8d", 0.0106, 0.2579, 0.751], ["O", "8d", 0.258, 0.4865, 0.9899]], "relaxed_in": "r²SCAN", "starting_structure": "a calculated one from the Open Quantum Materials Database"}, "values": {"host_band_gap_eV": 4.76, "stable_charges": [1, 0], "further_charges_may_be_stable": true, "transition_levels": [{"charges": "+1/0", "above_valence_band_eV": 4.71, "below_conduction_band_eV": 0.04, "kind": "shallow donor"}]}, "ground_state": {"method": "r²SCAN", "program": "our DFT code", "energy_above_hull_meV_per_atom": 0, "magnetic_order": "none"}, "notes_on_the_results": {"notes": ["VASP then ran HSE06 on two of the defect's structures and on the perfect cell, with the atoms held. Those are the states that were stable in r²SCAN or might become so, and the hybrid hasn't tested any other charge. The valence-band top is the perfect cell's highest level, moved by r²SCAN's step from its k-point to the true top, and the gap of 4.8 eV is HSE06's by our DFT code.", "As the Fermi level rises through the gap, the defect's charge goes from +1 to 0. (+1/0) is shallow: no deeper state of its electron was found, and a hydrogen-like model with a calculated band mass of 0.3 free-electron masses binds it by roughly 0.045 eV. No negative state was found to be stable in the gap (but no starting structure put a second electron into the first one's distortion).", "Counting from the valence-band top, the study from r²SCAN's energies, in the same gap, has (+1/0) at 4.60 eV. That study's energy at a charge of 0 isn't plain r²SCAN's, whose self-interaction tends to spread a carrier. The trapped electron's energy is taken from its orbital, as calculated in the same structure without that carrier. Not all of that study's levels are settled.", "At a charge of +1, it has 2 Ga at 2.28 to 2.36 Å and 2 Mg at 2.34 to 2.36 Å, where O had 2 Ga at 1.86 to 1.96 Å and 2 Mg at 2.05 Å.", "At a charge of −1 the extra electrons spread widely from each of the search's usual starting structures that settled in PBEsol, whose conduction band lies too low. So four distorted starting structures were relaxed again at a k-point where that band lies 0.81 eV higher. None gave a settled structure with those electrons localised in the gap. A DX centre isn't ruled out.", "A shallow level's depth isn't the hybrid's own, since the model takes its mass and permittivity from the study in r²SCAN. HSE06 often makes so wide a gap too narrow, by a few tenths of an eV or, in the widest, by over 2 eV, so levels may lie further from one edge or both than is given, and one just inside the true gap may be missed."], "on_the_method": {"known_error": "Twenty donors' levels were 0.13 eV from measured ones on average, but the eight deeper than 0.1 eV were 0.3 off and the worst 1.2."}}, "run_times": {"this_property": ["Our DFT code, r²SCAN single point (28 atoms, 36 k-points): 18 s on 4 vCPUs (AMD EPYC).", "Our DFT code, HSE06 single point (28 atoms, 32 k-points): 75 s on 16 vCPUs (AMD EPYC).", "Our DFT code, r²SCAN single point with band energies (28 atoms, 64 k-points, bands at 4 k-points): 19 s on 4 vCPUs (Intel Xeon).", "Our DFT code, r²SCAN DFPT Γ-point phonons, permittivity and Born charges with their ground state (28 atoms, 36 k-points, further k-points of its own for the field's response): 76 s on 16 vCPUs (AMD EPYC).", "pydefect, finite-size charge corrections, 15 runs: 2 to 4 s each on 4 vCPUs (AMD EPYC), summing to 35 s.", "Its runs, timed or not, include those on the perfect crystal, and the semilocal search for the defect's structures."]}}